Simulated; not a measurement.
{"formula": "La4AuTe3", "space_group": "Cmmm", "property": "band gap", "method": {"name": "HSE06, without phonons or spin–orbit coupling", "program": "dft", "known_error": "In our tests HSE06 left no gap in two magnets that are measured to have one of about 1 eV or more."}, "notes": ["The calculation keeps the crystal's symmetry, so it could miss a gap that needs orbitals or charges to order, or atoms to pair."], "caution": "The crystal's structure or ground state is in some doubt; see the notes after the results.", "values": {"band_gap_eV": 0.0}, "structure": {"cell": {"a": 9.249, "b": 12.893, "c": 4.42}, "sites": [["La", "4g", 0.2685, 0, 0], ["La", "4j", 0, 0.2544, 0.5], ["Au", "2c", 0.5, 0, 0.5], ["Te", "2d", 0, 0, 0.5], ["Te", "4e", 0.25, 0.25, 0]], "relaxed_in": "r²SCAN+rVV10", "starting_structure": "a calculated one from the Alexandria database"}, "ground_state": {"method": "r²SCAN+rVV10", "program": "dft", "energy_above_hull_meV_per_atom": 23, "band_gap_eV": 0.0, "band_gap_with_spin_orbit_eV": 0.0, "magnetic_order": "ferromagnetic", "kind_of_order_is_decided_in_this_method": false}, "notes_on_the_results": {"notes": ["Neither spin has a gap at the Fermi level in HSE06.", "The remaining notes are on the crystal's structure and ground state.", "The magnetic order is undecided, since a rougher run with opposed spins, which are slight within the atomic spheres, ended near or below parallel spins and wasn't followed up. DFT often gives a metal weak moments that the real one lacks, so this one's may not be real."]}, "run_times": {"this_property": ["HSE06 single point with band energies (8 atoms, 54 k-points, bands at 14 k-points, spin-polarised): 66 s on 16 vCPUs (AMD EPYC)."]}}